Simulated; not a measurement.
{"fragment": "CH3C(CH)O", "formula": "C3H4O", "face": "RuAl(110)", "about": "Part of a network of reactions for the thermal atomic layer deposition of RuAl on itself. The slab was cut from the crystal at rev-vdW-DF2's lattice (a = 2.993 Å), and is 6.3 Å thick, with its lowest 50% of atoms held and Al and Ru outermost. In rev-vdW-DF2 its surface energy is 42% above that of the lowest face that was tried, (100), at chemical potentials midway between those of the film's equilibria with its two neighbouring solids. In rev-vdW-DF2's tests of this slab with Cl, CO and an adatom, a finer k-mesh than the energies' moved an energy of adsorption by up to 0.007 eV (0.4%), a wider cell (where the site was the same) by 0.01 eV (0.6%), and more held layers by 0.05 eV (2.7%), where the percentages are of those energies' mean size. The clean slab has no moment in rev-vdW-DF2, but r²SCAN+rVV10 has a magnetic state that is 1 meV an atom lower, which isn't used.", "method": "Plane-wave PAW DFT. rev-vdW-DF2 made the structures and vibrations, from starts that learned potentials proposed, and r²SCAN+rVV10, optB88-vdW and RPBE are single points on those structures. optB88-vdW is close kin to rev-vdW-DF2, so their agreement shows little, and RPBE has no dispersion, so it binds large fragments too weakly. A star marks what is adsorbed. Each fragment is alone in its cell on a clean face, where a film that grows is crowded and rough. Energies are electronic, with no zero-point energy unless they say so. The slab is Al32Ru32, with its lowest 32 atoms held, in a cell of 1.01 nm² by 25 Å, with a dipole correction. Its k-mesh is 2×2 shifted for structures and 3×3 for energies, which are extrapolated from a Gaussian smearing of 0.2 eV. Each energy had a search for lower electronic states. rev-vdW-DF2's also tested for a magnet, and the other methods have spin only where it found one. Free molecules and solids were relaxed in rev-vdW-DF2 too, in cells and meshes of their own, and each method has one cutoff for them and the slab. Atoms count as bonded within 1.22 times the sum of their covalent radii plus 0.1 Å, and hollows of different stacking aren't told apart. Wavenumbers are with the slab held still, so by the reduced mass the stretch of a bond to one of its atoms is too low, by up to about half where that atom is much the lighter.", "search": "The learned potential PET-MAD relaxed 112 starts, which were made by docking it at random sites. It then tried 64 changes to the lowest. Another learned potential relaxed 144 more starts. DFT relaxed 5 of the proposed structures.", "known_errors": ["Against 9 binding energies of H, O and small molecules on Ru, Rh and Ir, derived from measurements, the mean absolute error was 0.33 eV (29% of the mean size) in rev-vdW-DF2, 0.49 (43%) in r²SCAN+rVV10, 0.33 (29%) in optB88-vdW and 0.29 (25%) in RPBE. In rev-vdW-DF2, all of them were too strong. RPBE's error is mostly that of NH₃ and two alkanes, which it binds too weakly or not at all. In rev-vdW-DF2, 7 differences between them of over 0.2 eV (0.61 on average) were 25% off, and 100% had the right sign. So rev-vdW-DF2 missed our pass mark (0.2 eV and 25%, with differences under 50% off and 85% right in sign). Trends between faces are barely tested. No measured case had a halogen, a precursor or a large ligand, or was on Mo or a compound.", "A random 75 early fragments were searched again, about three times as hard and from another seed. In rev-vdW-DF2 that found a state over 0.1 eV lower (3% of a mean formation energy) in 6 of them, by at most 0.8 eV. The larger ones among them had had about 50 to 65 starts on PET-MAD, where later ones have 112."], "formation_energy_eV": {"reaction": "3 CH4(g) + H2O(g) → CH3C(CH)O* + 5 H2(g)", "rev-vdW-DF2": 1.96, "r²SCAN+rVV10": 2.17, "optB88-vdW": 1.95, "RPBE": 3.35, "range": "1.40 eV, 59% of their mean size (0.22 eV without RPBE)", "signs": "agree"}, "in_rev-vdW-DF2": {"bonded": "C to 1 Al and 2 Ru; C to 1 Ru; O to 1 Al and 1 Ru", "bonds_to_the_slab_Å": {"C1–Ru(s)": [2.06, 2.24], "C1–Al(s)": [2.34], "C3–Ru(s)": [2.16], "O8–Al(s)": [1.92], "O8–Ru(s)": [2.28]}, "own_bonds_Å": {"C1–H2": 1.11, "C1–C3": 1.44, "C3–C4": 1.5, "C4–H5": 1.1, "C4–H6": 1.1, "C4–H7": 1.1, "C3–O8": 1.36}, "bader_charge_e": -1.15, "bader_charges_e": {"C1": -0.51, "H2": 0.02, "C3": 0.47, "C4": 0.04, "H5": 0.03, "H6": 0.03, "H7": 0.02, "O8": -1.25}, "work_function_eV": {"clean": 4.91, "with_it": 4.39}, "d_band_centre_of_the_bonded_atoms_when_clean_eV": -0.83, "largest_move_of_a_slab_atom_Å": 0.12, "wavenumbers_cm-1": "114 124 178 208 251 292 333 505 528 604 805 831 968 1002 1088 1235 1310 1356 1418 1425 2887 2931 3000 3040", "poses_and_their_eV_above_it_on_the_structures_mesh": [["C to 1 Al and 2 Ru; C to 1 Ru; O to 1 Al and 1 Ru", 0.0], ["C to 1 Al and 2 Ru; C to 1 Ru; O to 1 Al and 1 Ru", 0.25], ["C to 2 Ru; O to 1 Al", 0.26], ["C to 2 Ru; C to 1 Al and 1 Ru; O to 1 Al and 1 Ru", 0.3]], "structure_Å": "C1 0.00 0.00 1.53; H2 -0.82 0.40 2.16; C3 1.28 0.35 2.09; C4 1.50 1.11 3.35; H5 2.40 1.73 3.26; H6 1.65 0.41 4.18; H7 0.64 1.76 3.58; O8 2.38 -0.24 1.55; Al(s) -1.28 1.12 -0.07; Ru(s) 1.29 1.10 0.06; Ru(s) -0.39 -1.39 0.06; Al(s) 2.26 -1.44 0.06"}, "run_times": ["a search for a fragment's poses with the learned potential PET-MAD (72 atoms): 344 s on 16 vCPUs (AMD EPYC).", "relaxations with a learned potential, and not DFT (72 atoms): 24 s on one shared H100.", "rev-vdW-DF2 relaxation of a slab, 6 runs (64 to 72 atoms): 22 to 189 s each on 16 vCPUs (AMD EPYC, Intel Xeon).", "rev-vdW-DF2 single point on a slab, with a search for lower electronic states, 3 runs (64 to 72 atoms): 15 to 615 s each on 16 vCPUs (AMD EPYC, Intel Xeon).", "r²SCAN+rVV10 single point on a slab, with a search for lower electronic states, 2 runs (64 to 72 atoms): 133 to 202 s each on 16 vCPUs (AMD EPYC, Intel Xeon).", "optB88-vdW single point on a slab, with a search for lower electronic states, 2 runs (64 to 72 atoms): 29 to 46 s each on 16 vCPUs (AMD EPYC).", "RPBE single point on a slab, with a search for lower electronic states, 2 runs (64 to 72 atoms): 24 to 63 s each on 16 vCPUs (AMD EPYC, Intel Xeon).", "rev-vdW-DF2 force constants of an adsorbate by finite differences in the DFT code, 2 runs (72 atoms): 261 to 262 s each on 16 vCPUs (AMD EPYC)."]}